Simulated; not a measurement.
{"formula": "VMo2Cr6", "space_group": "C2/m", "property": "relaxed structure and formation energy", "method": {"name": "r²SCAN", "program": "dft", "known_error": "On magnetic metals in our tests, it missed measured formation enthalpies by 0.08 eV per atom and volumes by 2% on average. Its competing phases and elements may have used any of our builds. Put on one zero, their energies agreed within 0.13 meV per atom in nine of ten, but about one magnetic run in fifty ended in another state."}, "notes": ["A learned potential took the relaxation's first steps, and DFT finished it. No distortion of lower symmetry was looked for, except any that an order of spins or orbitals brings, so the crystal may be unstable against one.", "The hull is built from a list of measured and predicted phases of these elements, in the same method. Most of those were relaxed by a learned potential and then loosely by DFT, which in a few left the potential's cell as it was.", "In our tests the cohesive energies of 22 transition metals missed by 0.4 eV per atom on average, and a compound carries its elements' errors in proportion.", "The states at the Fermi level are averaged over about 0.1 eV.", "A label such as Cr1 counts that element's sites, in the structure's order.", "The formation energy is relative to bcc V, bcc Mo and antiferromagnetic bcc Cr.", "Our list of phases has no other structure of this formula, so none was compared.", "r²SCAN puts the magnetic metals Cr, Fe and Co too low in energy beside many of their compounds, so one that has been made can seem unstable, most of all where that element is among its competing phases. In our tests, the formation energies of CoSb, Co₂P, Zr₂Co, HfCo₂, FeGe, FeSi and Cr₃Si lay about 0.1 to 0.2 eV per atom above measured ones, but those of Pt's alloys with Cr or Fe (CrPt₃, FePt, FePt₃ and Fe₃Pt) lay about as far below.", "r²SCAN can give a metal moments that are too large, or that the real one lacks, and can choose the wrong order."], "structure": {"cell": {"a": 9.52, "b": 3.005, "c": 9.015, "beta": 108.72}, "sites": [["V", "2a", 0, 0, 0], ["Mo", "4i", 0.3333, 0, 0.7787], ["Cr", "4i", 0.0021, 0, 0.3359], ["Cr", "4i", 0.3317, 0, 0.113], ["Cr", "4i", 0.3346, 0, 0.4436]], "relaxed_in": "r²SCAN", "before_relaxation": {"source": "a calculated one from the Alexandria database", "space_group": "C2/m", "cell": {"a": 9.28, "b": 2.957, "c": 8.824, "beta": 108.02}, "sites": [["V", "2a", 0, 0, 0], ["Mo", "4i", 0.3292, 0, 0.7734], ["Cr", "4i", 0, 0, 0.3382], ["Cr", "4i", 0.3355, 0, 0.1112], ["Cr", "4i", 0.3381, 0, 0.4479]]}}, "values": {"formation_energy_eV_per_atom": 0.07, "energy_above_hull_meV_per_atom": 113, "cohesive_energy_eV_per_atom": 4.03, "band_gap_eV": 0.0, "states_at_fermi_level_per_eV_per_atom": 0.34, "unenhanced_sommerfeld_coefficient_mJ_per_K2_per_mol_of_atoms": 0.8, "density_g_per_cm3": 7.54, "volume_Å3_per_atom": 13.57, "magnetic_order": "antiferromagnetic", "kind_of_order_is_decided_in_this_method": true, "net_moment_μB_per_formula_unit": 0.0, "dimensions_of_bonding": 3, "is_polar": false, "nearest_neighbours_Å": {"Cr–Cr": 2.58, "Mo–Cr": 2.58, "V–Mo": 2.59}, "neighbours": {"V": "4 Mo at 2.59 Å, 8 Cr (4 at 2.63, 2 at 2.99 and 2 at 3.02 Å) and 2 V at 3.00 Å", "Mo": "10 Cr (6 at 2.58 to 2.61 and 4 at 3.02 to 3.03 Å), 2 V at 2.59 Å and 2 Mo at 3.00 Å", "Cr1": "10 Cr (6 at 2.58 to 2.61 and 4 at 2.97 to 3.00 Å), 3 Mo (2 at 2.61 and 1 at 3.02 Å) and 1 V at 3.02 Å", "Cr2": "4 Mo (2 at 2.58 and 2 at 3.02 Å), 7 Cr (4 at 2.61, 1 at 2.97 and 2 at 3.00 Å) and 3 V (2 at 2.63 and 1 at 2.99 Å)", "Cr3": "11 Cr (6 at 2.58 to 2.63 and 5 at 2.97 to 3.00 Å) and 3 Mo (2 at 2.60 and 1 at 3.03 Å)"}, "lowest_mixture_of_other_formulas": [{"formula": "Cr", "share_of_atoms": 0.667}, {"formula": "VMo2", "space_group": "I4/mmm", "share_of_atoms": 0.333, "formation_energy_eV_per_atom": -0.131, "structure_is_from": "Alexandria"}], "energy_above_that_mixture_meV_per_atom": 113}, "run_times": {"relaxation_and_ground_state": ["The learned potential PET-OMat, first guess at the structure, which DFT may not use (9 atoms): 8 s on 4 vCPUs (Intel Xeon).", "r²SCAN single point, 19 runs (9 atoms): from 12 s (288 k-points, light settings) to 2.0 min (288 k-points, spin-polarised, light settings) on 4 vCPUs (AMD EPYC), summing to 15 min.", "r²SCAN single point, 42 runs (spin-polarised): from 6 s (9 atoms, 288 k-points, light settings) to 43 s (18 atoms, 390 k-points) on 16 vCPUs, summing to 13 min.", "r²SCAN relaxation, 6 runs (spin-polarised): from 34 s (9 atoms, 288 k-points, 10 steps) to 76 s (9 atoms, 288 k-points, 13 steps) on 16 vCPUs (AMD EPYC), summing to 5.2 min.", "r²SCAN single point, 2 runs (9 atoms, 288 k-points, spin-polarised, light settings): 60 to 95 s each on 16 vCPUs (AMD EPYC).", "r²SCAN single point with band energies (18 atoms, 390 k-points, bands at 270 k-points, spin-polarised): 78 s on 16 vCPUs (AMD EPYC).", "Together these used 7.0 vCPU-hours."]}}